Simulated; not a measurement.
{"formula": "SrPd2Sb2", "space_group": "P2_1/m", "property": "orbital make-up of the electronic states", "method": {"name": "r²SCAN, with Löwdin's projections of the states", "program": "our DFT code", "known_error": "In our tests on 61 crystals, our DFT code and VASP agreed within 0.05 eV on a centre and 1 point on a share nine times in ten, but another choice of orbitals often changes a share by 10 to 60% of itself, and typically moves a centre by 0.1 eV, or by 0.3 for an early metal's d and 0.7 for a metal's p."}, "notes": ["Our DFT code projects the states on free atoms' orbitals, made orthogonal by Löwdin's method, and our own script averages over energy, so counts and shares are approximate.", "A shell's centre is the mean energy of the middle 80% of its filled states, over all its element's atoms, and its marks are the means around their 10% and 90% points. Its count includes its share of the bonds, so a formally empty shell has one too.", "Energies are from the Fermi level, and states are counted down to −12 eV, or −17 for Sb 5s and Sb 5p. A shell may have gaps between its marks, so its centre is a mean and needn't be a level. Weight in a distant band can pull a mark far out, and the centre too.", "Densities of states are of both spins, and are converged to about 5%, except beside narrow peaks and in dips. Those at the Fermi level are averaged over about 0.1 eV, so beside a steep edge they take in its tail.", "The rest of the states lies in shells that aren't named, such as most elements' outer s, or in no orbital, as between the atoms. Most metals' empty p shells aren't projected on, so their neighbours' counts and shares take in part of that weight.", "The empty d shell of Sr is projected on for the shares, and not for the counts.", "The d shell of Sr is wide enough to take in part of the neighbours' states, so its weight at the Fermi level can be too high.", "These states are calculated without spin–orbit coupling, which would split Sb 5p."], "values": {"filled_shells": {"Pd 4d": {"electrons_per_atom": 9.4, "centre_eV": -3.29, "lower_mark_eV": -4.7, "upper_mark_eV": -1.7}, "Sb 5s": {"electrons_per_atom": 1.7, "centre_eV": -9.6, "lower_mark_eV": -11.1, "upper_mark_eV": -3.5}, "Sb 5p": {"electrons_per_atom": 3.7, "centre_eV": -3.26, "lower_mark_eV": -5.4, "upper_mark_eV": -0.6}}, "states_at_the_fermi_level_per_eV_per_atom": 0.41, "mean_states_per_eV_per_atom_in_ranges_from_the_fermi_level": {"−1.5 to 0 eV": 0.56, "−0.3 to 0 eV": 0.5, "0 to 0.3 eV": 0.4, "0 to 1.5 eV": 0.34}, "shares_at_the_fermi_level_percent": {"Sb 5p": 45, "Pd 4d": 27, "Sr 4d": 16, "Sb 5s": 5, "the rest": 7}, "states_at_the_fermi_level_per_eV_per_atom_of_its_element": {"Sr 4d": 0.33, "Pd 4d": 0.27, "Sb 5s": 0.047, "Sb 5p": 0.46}}, "structure": {"cell": {"a": 4.692, "b": 4.673, "c": 10.708, "beta": 90.86}, "sites": [["Sr", "2e", 0.2473, 0.25, 0.2416], ["Pd", "2e", 0.2494, 0.25, 0.6273], ["Pd", "2e", 0.7745, 0.25, 0.0002], ["Sb", "2e", 0.2647, 0.25, 0.8744], ["Sb", "2e", 0.7474, 0.25, 0.5005]], "relaxed_in": "r²SCAN", "starting_structure": "a calculated one from the Alexandria database"}, "ground_state": {"method": "r²SCAN", "program": "our DFT code", "energy_above_hull_meV_per_atom": 0, "magnetic_order": "none"}, "notes_on_the_results": {"notes": ["Within 1.5 eV of the Fermi level the density of states, per eV and atom and averaged over about 0.1 eV, is highest (0.68) at −1.05 eV. Within 1.5 eV of the Fermi level it is lowest (0.21) at the upper end of that range."]}, "run_times": {"this_property": ["Our DFT code, r²SCAN single point with density of states, 2 runs (10 atoms, 256 k-points, 1,176-point k-mesh for the density of states): 37 to 47 s each on 16 vCPUs.", "Of these, the runs added for the analysis of the shells (methods run: r²SCAN) used 13 vCPU-minutes.", "Of these, the runs added for the analysis of the Fermi level (methods run: r²SCAN) used 9.9 vCPU-minutes.", "A calculation may also rest on runs that weren't added for it."]}}